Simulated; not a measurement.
{"formula": "La2AgAu4Ga3", "space_group": "P-4m2", "property": "electric field gradients and quadrupole couplings", "method": {"name": "r²SCAN", "program": "dft", "known_error": "These runs use's own PAW data, which differ from the ground state's."}, "notes": ["The gradients are for atoms at rest. Vzz is the tensor's principal value of largest size. A coupling is the size of eQVzz/h, for the isotope's tabulated quadrupole moment Q (Stone, IAEA, INDC(NDS)-0833, 2021). A site's number counts its element's sites in the structure's order.", "Spin–orbit coupling is left out, which can move the gradients at and beside Au. In our tests it moved some heavy elements' by next to nothing, and Bi's in Bi₂Se₃ by over half."], "caution": "Some of these results are doubtful; see the notes after them.", "structure": {"cell": {"a": 4.498, "c": 10.543}, "sites": [["La", "2g", 0, 0.5, 0.2505], ["Ag", "1a", 0, 0, 0], ["Au", "1c", 0.5, 0.5, 0.5], ["Au", "1d", 0, 0, 0.5], ["Au", "2g", 0, 0.5, 0.8616], ["Ga", "1b", 0.5, 0.5, 0], ["Ga", "2g", 0, 0.5, 0.6251]], "relaxed_in": "r²SCAN", "starting_structure": "a calculated one from the Alexandria database"}, "values": {"sites": {"La": {"Vzz_1e21_V_per_m2": -4.41, "asymmetry": 0.46, "isotope": "139La", "quadrupole_coupling_size_MHz": 22.0, "highest_NQR_line_MHz": 4.6}, "Ag": {"Vzz_1e21_V_per_m2": 7.61, "asymmetry": 0.0}, "Au1": {"Vzz_1e21_V_per_m2": -4.46, "asymmetry": 0.0, "Vzz_axis": "along c", "isotope": "197Au", "quadrupole_coupling_size_MHz": 59.0, "highest_NQR_line_MHz": 29.5}, "Au2": {"Vzz_1e21_V_per_m2": -6.43, "asymmetry": 0.0, "Vzz_axis": "along c", "isotope": "197Au", "quadrupole_coupling_size_MHz": 85.1, "highest_NQR_line_MHz": 42.5}, "Au3": {"Vzz_1e21_V_per_m2": 16.3, "asymmetry": 0.41, "Vzz_axis": "at right angles to c", "isotope": "197Au", "quadrupole_coupling_size_MHz": 215, "highest_NQR_line_MHz": 111}, "Ga1": {"Vzz_1e21_V_per_m2": -1.53, "asymmetry": 0.0, "isotope": "69Ga", "quadrupole_coupling_size_MHz": 6.33, "highest_NQR_line_MHz": 3.17}, "Ga2": {"Vzz_1e21_V_per_m2": 0.73, "asymmetry": 0.79, "isotope": "69Ga", "quadrupole_coupling_size_MHz": 3.0, "highest_NQR_line_MHz": 1.65}}}, "ground_state": {"method": "r²SCAN", "program": "dft", "energy_above_hull_meV_per_atom": 44, "magnetic_order": "none"}, "notes_on_the_results": {"notes": ["By Löwdin's projections in the DFT code, Au1's d orbitals hold 9.59 electrons, and dxy + dx²−y² − (dxz + dyz)/2 − dz² is +0.01, with z along the axis of Vzz; Au2's d orbitals hold 9.58 electrons, and dxy + dx²−y² − (dxz + dyz)/2 − dz² is +0.02, with z along the axis of Vzz; Au3's d orbitals hold 9.59 electrons, and dxy + dx²−y² − (dxz + dyz)/2 − dz² is −0.04, with z along the axis of Vzz. These counts move charge from anions to cations, so they compare only between sites with like neighbours, and to about 0.03 electron. A positive imbalance makes Vzz more positive, but uneven p orbitals, which aren't counted, often outweigh it.", "The gradient at Au1, Au2 and Au3 is less sure than the known error says. Those of linear gold(I) were 11 to 38% too small, and those of square-planar gold(III) up to 1.9 mm/s off, most of all where the measured one is near zero.", "At La, Ag, Ga1 and Ga2, a coarser mesh of k-points may change the gradient by up to a quarter, or by 0.04 × 10²¹ V/m² where it is small."]}, "run_times": {"this_property": ["r²SCAN single point with electric field gradients (10 atoms, 1,960 k-points): 4.1 min on 4 vCPUs (Intel Xeon).", "r²SCAN single point with electric field gradients on a coarser k-mesh as a check (10 atoms, 864 k-points): 2.9 min on 4 vCPUs (Intel Xeon).", "r²SCAN single point (10 atoms, 432 k-points): 52 s on 4 vCPUs (AMD EPYC).", "Together these used 31 vCPU-minutes."]}}